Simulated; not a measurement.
{"formula": "Ce2PaO6", "space_group": "Immm", "property": "orbital make-up of the electronic states", "method": {"name": "r²SCAN, with Löwdin's projections of the states", "program": "our DFT code", "known_error": "In our tests on 61 crystals, our DFT code and VASP agreed within 0.05 eV on a centre and 1 point on a share nine times in ten, but another choice of orbitals often changes a share by 10 to 60% of itself, and typically moves a centre by 0.1 eV, or by 0.3 for an early metal's d and 0.7 for a metal's p."}, "notes": ["Our DFT code projects the states on free atoms' orbitals, made orthogonal by Löwdin's method, and our own script averages over energy, so counts and shares are approximate.", "A shell's centre is the mean energy of the middle 80% of its filled states, over all its element's atoms, and its marks are the means around their 10% and 90% points. Its count includes its share of the bonds, so a formally empty shell has one too.", "What a shell has below the lowest energy that is counted, as in the 2s bands of N, O and F, is left out, so its count can be short.", "Energies are from the Fermi level, and states are counted down to −12 eV. A shell may have gaps between its marks, so its centre is a mean and needn't be a level. Weight in a distant band can pull a mark far out, and the centre too.", "In reality the 5f states of Pa are much changed by spin–orbit coupling and by correlation, which are left out, so their figures are only a rough guide.", "Densities of states are of both spins, and are converged to about 5%, except beside narrow peaks and in dips. Those at the Fermi level are averaged over about 0.1 eV, so beside a steep edge they take in its tail.", "Most metals' empty p shells aren't projected on, so their neighbours' counts and shares take in part of that weight.", "The d shells of Ce and Pa are wide enough to take in part of the neighbours' states, so their weight in the filled states and at the Fermi level can be too high.", "These states are calculated without spin–orbit coupling, which would split Ce 4f.", "The remaining notes are on the crystal's structure and ground state.", "Few compounds of Pa have been made, so a missing competing phase is likelier than usual.", "r²SCAN leaves the 4f electron of trivalent Ce at the Fermi level, which can make an insulator a metal. A partly filled 4f shell has several states in r²SCAN, and a calculation can end in one that is up to 0.1 eV per atom above the lowest.", "Without a U, r²SCAN can turn an insulating oxide or halide with moments into a metal.", "r²SCAN can give a metal moments that are too large, or that the real one lacks, and can choose the wrong order."], "caution": "The crystal's structure or ground state is in some doubt; see the notes after the results.", "structure": {"cell": {"a": 3.888, "b": 5.48, "c": 11.498}, "sites": [["Ce", "4i", 0, 0, 0.3331], ["Pa", "2a", 0, 0, 0], ["O", "4h", 0, 0.2641, 0.5], ["O", "8l", 0, 0.243, 0.1598]], "relaxed_in": "r²SCAN", "starting_structure": "a calculated one from the Alexandria database"}, "values": {"filled_shells": {"Ce 5d": {"electrons_per_atom": 1.2, "centre_eV": -5.09, "lower_mark_eV": -6.2, "upper_mark_eV": -3.6}, "Ce 4f": {"electrons_per_atom": 1.0, "centre_eV": -1.86, "lower_mark_eV": -4.5, "upper_mark_eV": 0.0}, "Pa 6d": {"electrons_per_atom": 1.5, "centre_eV": -5.6, "lower_mark_eV": -6.4, "upper_mark_eV": -4.2}, "Pa 5f": {"electrons_per_atom": 1.5, "centre_eV": -4.04, "lower_mark_eV": -5.3, "upper_mark_eV": -3.1}, "O 2p": {"electrons_per_atom": 4.6, "centre_eV": -4.32, "lower_mark_eV": -5.9, "upper_mark_eV": -3.0}}, "states_at_the_fermi_level_per_eV_per_atom": 0.52, "mean_states_per_eV_per_atom_in_ranges_from_the_fermi_level": {"−1.5 to 0 eV": 0.074, "−0.3 to 0 eV": 0.37, "0 to 0.3 eV": 0.37, "0 to 1.5 eV": 1.98}, "shares_at_the_fermi_level_percent": {"Ce 4f": 94, "O 2p": 2, "Pa 5f": 2, "Ce 5d": 1}, "states_at_the_fermi_level_per_eV_per_atom_of_its_element": {"Ce 5d": 0.019, "Ce 4f": 2.22, "Pa 6d": 0.012, "Pa 5f": 0.084, "O 2p": 0.019}}, "ground_state": {"method": "r²SCAN", "program": "our DFT code", "energy_above_hull_meV_per_atom": 0, "magnetic_order": "ferromagnetic", "kind_of_order_is_decided_in_this_method": false}, "notes_on_the_results": {"notes": ["Within 1.5 eV of the Fermi level the density of states, per eV and atom and averaged over about 0.1 eV, is highest (4.99) at +1.10 eV. It stays above half of that from +0.83 to +1.28 eV. Unaveraged, it is under 0.002, as in a gap or a very light band, from about −2.63 to −0.23 eV.", "The remaining notes are on the crystal's structure and ground state.", "The magnetic order is undecided, since the lowest states are too close to rank with confidence.", "Spin–orbit coupling takes the ground state's density of states at the Fermi level from 0.52 to 0.77 per eV per atom. So large a change may come from a sharp peak, and is then unreliable."]}, "run_times": {"this_property": ["Our DFT code, r²SCAN single point with density of states (9 atoms, 10×10×10 k-mesh, 18×18×18 k-mesh for the density of states, spin-polarised): 2.1 min on 16 vCPUs (Intel Xeon)."]}}